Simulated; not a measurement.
{"property": "binding energies and charge levels of a defect pair", "host": "monoclinic HfO₂", "formula": "HfO2", "space_group": "P2_1/c", "defect": "C on a site of O next to S on a site of O", "symbol": "C_O–S_O", "method": "The defects' values and the gaps are calculated by DFT, and not measured. The main ones are the hybrid HSE06's, with PBE0's and r²SCAN's beside them where those were obtained. The program is the DFT code, a plane-wave PAW code, at 420 eV, with one mean-value k-point in each supercell. In every functional the cell is held at r²SCAN's lattice, and the host's sites and the distances between them are r²SCAN's. At each charge r²SCAN relaxed many starts in the small cell (sites, bonds made or broken, spins and random moves), and the best of those in the main cell. HSE06 then relaxed the best few at the charges that might be stable, with further starts where a carrier might settle on one atom. PBE0, whose gap is wider, relaxed HSE06's lowest states again. Charged cells have Kumagai and Oba's correction (Phys. Rev. B 89, 195205), by our own code, with the static permittivity. Band edges are the perfect crystal's in the same functional, a hybrid's from a coarse mesh plus r²SCAN's change to a fine one, and they aren't shifted to the measured gap. As a check of the size, r²SCAN's lowest structures were relaxed again in the large cell. There is no spin–orbit coupling, dispersion term or vibrational energy. Each run's spin is collinear and fixed. Open shells with no net spin were tried only on dangling bonds in a covalent crystal, or where some moments had turned over by themselves. Holes on separate anions were mostly tried only with parallel spins, so their net spin is undecided.", "known_error": "Against 60 measured levels of pairs, most of them in Si and none a deep one in an oxide, this method's HSE06 missed by 0.09 eV on average and by at most 0.42, so close levels or spins may be in the wrong order, and 14 of the 60 came out metastable or at or beyond a band's edge. Against 18 measured binding energies HSE06 missed by 0.21 eV on average and by at most 0.74, nearly always binding too strongly. Other functionals' values weren't checked against measurements. Levels in wide-gap oxides and nitrides are probably less sure, since they move with the share of exact exchange. The large cell moved about 95% of r²SCAN's levels and bindings by 0.09 eV or less, though it tends to move a layered host's further. Searching 61 defects again, with three times the random moves, found a lower state in HSE06 for 5 of them, by 0.2 to 0.5 eV, and at 7 of 183 stable charges.", "definitions": "The two parts are nearest neighbours of their kinds of site, and an interstitial lies beside its partner or on an atom beside it. A binding energy is the separate parts' energy less the pair's, so it's positive where they attract. At a fixed charge the parts share it in the cheapest way that their counted states allow, which may leave a hole (h⁺) or an electron (e⁻) to the crystal. At a given Fermi level each has its own stable charge, and electrons come and go at that level. A neutral defect is the lowest of its neutral state and its charged ones with their carriers given to the crystal, at the band's edge or self-trapped. Each charge has the lowest sites, shape and spin that were found for it, so a level may join states on unlike sites. Levels are thermodynamic. Stable charges, structures and unlabelled values are HSE06's. A level at or just beyond an edge is of a localised state, and may lie inside the real gap, above all where HSE06's is too narrow. Another functional's values are for the same charges, from its own valence band, and may lie outside its own gap. They're left out where no such state was obtained in it, or its lowest isn't counted. A state isn't counted if a carrier has over 30% of its weight spread on the far half of the atoms, so shallow, hydrogen-like levels are missing, and such a donor or acceptor shows as charged across the gap. Nor is one in which the host breaks down at an extreme charge, by joining its anions with more holes than the parts bring or by further atoms leaving their sites, though most that have a milder charge's shape do count, as do most pairs with v_O at +2. Such states weren't searched in full. A state's energy is its cell's less the perfect cell's, with its electrons exchanged at the valence band's top and no reservoir for its atoms. Its nearest atoms are in Å from its middle. An atom's moment is the spin in its share of the cell, which can be a neighbour's dangling bond's. A small v is a vacancy.", "notes_with_values_in_HSE06_unless_they_name_another_method": ["Some of these results are doubtful; see the notes after them."], "band_gap_eV": {"HSE06": 5.69, "PBE0": 6.45, "r2SCAN": 4.59}, "binding_energies": {"at_fixed_charge": [{"reaction": "C_O(+6) + S_O(+2) → C_O–S_O(+8)", "binding_eV": {"HSE06": -1.04, "PBE0": -1.05, "r2SCAN": -1.01, "r2SCAN_in_the_large_cell": -0.65}}, {"reaction": "C_O(+6) + S_O(0) → C_O–S_O(+6)", "binding_eV": {"HSE06": 1.7, "PBE0": 1.7, "r2SCAN": 1.64, "r2SCAN_in_the_large_cell": 1.66}}, {"reaction": "C_O(+4) + S_O(0) → C_O–S_O(+4)", "binding_eV": {"HSE06": 1.29, "PBE0": 1.3, "r2SCAN": 1.28, "r2SCAN_in_the_large_cell": 1.38}}, {"reaction": "C_O(+2) + S_O(0) → C_O–S_O(+2)", "binding_eV": {"HSE06": 1.89, "PBE0": 1.88, "r2SCAN": 1.79, "r2SCAN_in_the_large_cell": 1.81}}, {"reaction": "C_O(+1) + S_O(0) → C_O–S_O(+1)", "binding_eV": {"HSE06": 2.04, "PBE0": 2.04, "r2SCAN": 2.09, "r2SCAN_in_the_large_cell": 2.09}}, {"reaction": "C_O(0) + S_O(0) → C_O–S_O(0)", "binding_eV": {"HSE06": 2.08, "PBE0": 2.09, "r2SCAN": 2.02, "r2SCAN_in_the_large_cell": 2.03}}, {"reaction": "C_O(-2) + S_O(0) → C_O–S_O(-2)", "binding_eV": {"HSE06": 0.25, "PBE0": 0.25, "r2SCAN": 0.23, "r2SCAN_in_the_large_cell": 0.25}}], "by_fermi_level_in_HSE06": [{"fermi_level": "the host's own trapped hole's", "reaction": "C_O(+6) + S_O(+8) + 6 e⁻ → C_O–S_O(+8)", "doubt": "Undecided, since in HSE06 it would move by -0.8 eV with the rearranged states that aren't counted.", "binding_eV": {"HSE06": -6.2}}, {"fermi_level": "mid-gap", "reaction": "C_O(+3) + S_O(0) + 2 e⁻ → C_O–S_O(+1)", "binding_eV": {"HSE06": 1.99}}, {"fermi_level": "the conduction band's bottom", "reaction": "C_O(-2) + S_O(-1) → C_O–S_O(-2) + e⁻", "binding_eV": {"HSE06": 0.13}}], "between_neutral_defects_in_HSE06": {"binding_eV": {"HSE06": 2.08}, "with_their_carriers_in_the_crystal": []}}, "stable_charges_in_HSE06": [8, 6, 4, 2, 1, 0, -2], "charge_transition_levels": [{"transition": "(+8/+6)", "above_valence_band_eV": {"HSE06": 0.66, "PBE0": 1.03, "r2SCAN": -0.09, "r2SCAN_in_the_large_cell": 0.08}, "below_conduction_band_in_HSE06_eV": 5.03}, {"transition": "(+6/+4)", "above_valence_band_eV": {"HSE06": 2.26, "PBE0": 2.64, "r2SCAN": 1.44, "r2SCAN_in_the_large_cell": 1.4}, "below_conduction_band_in_HSE06_eV": 3.42}, {"transition": "(+4/+2)", "above_valence_band_eV": {"HSE06": 2.49, "PBE0": 2.87, "r2SCAN": 1.67, "r2SCAN_in_the_large_cell": 1.72}, "below_conduction_band_in_HSE06_eV": 3.2}, {"transition": "(+2/+1)", "above_valence_band_eV": {"HSE06": 2.64, "PBE0": 3.02, "r2SCAN": 1.7, "r2SCAN_in_the_large_cell": 1.71}, "below_conduction_band_in_HSE06_eV": 3.05}, {"transition": "(+1/0)", "above_valence_band_eV": {"HSE06": 3.03, "PBE0": 3.43, "r2SCAN": 2.38, "r2SCAN_in_the_large_cell": 2.39}, "below_conduction_band_in_HSE06_eV": 2.65}, {"transition": "(0/-2)", "above_valence_band_eV": {"HSE06": 3.83, "PBE0": 4.22, "r2SCAN": 3.02, "r2SCAN_in_the_large_cell": 3.03}, "below_conduction_band_in_HSE06_eV": 1.86}], "levels_of_metastable_charges_between": [{"transition": "(+8/+7)", "above_valence_band_eV": {"HSE06": 1.25, "r2SCAN": 0.32}, "below_conduction_band_in_HSE06_eV": 4.44}, {"transition": "(+7/+6)", "above_valence_band_eV": {"HSE06": 0.07, "r2SCAN": -0.51}, "below_conduction_band_in_HSE06_eV": 5.62}, {"transition": "(+6/+5)", "above_valence_band_eV": {"HSE06": 2.9, "r2SCAN": 2.08}, "below_conduction_band_in_HSE06_eV": 2.79}, {"transition": "(+5/+4)", "above_valence_band_eV": {"HSE06": 1.63, "r2SCAN": 0.81}, "below_conduction_band_in_HSE06_eV": 4.06}, {"transition": "(+4/+3)", "above_valence_band_eV": {"HSE06": 2.86, "r2SCAN": 1.92}, "below_conduction_band_in_HSE06_eV": 2.83}, {"transition": "(+3/+2)", "above_valence_band_eV": {"HSE06": 2.12, "r2SCAN": 1.42}, "below_conduction_band_in_HSE06_eV": 3.57}, {"transition": "(0/-1)", "above_valence_band_eV": {"HSE06": 4.25, "r2SCAN": 3.39}, "below_conduction_band_in_HSE06_eV": 1.43}, {"transition": "(-1/-2)", "above_valence_band_eV": {"HSE06": 3.41, "r2SCAN": 2.65}, "below_conduction_band_in_HSE06_eV": 2.28}], "parts_alone": {"C_O": {"stable_charges_in_HSE06": [6, 4, 3, 1, -2], "charge_transition_levels": [{"transition": "(+6/+4)", "above_valence_band_eV": {"HSE06": 2.06, "PBE0": 2.44, "r2SCAN": 1.26, "r2SCAN_in_the_large_cell": 1.26}, "below_conduction_band_in_HSE06_eV": 3.62}, {"transition": "(+4/+3)", "above_valence_band_eV": {"HSE06": 2.62, "PBE0": 3.0, "r2SCAN": 1.74, "r2SCAN_in_the_large_cell": 1.76}, "below_conduction_band_in_HSE06_eV": 3.07}, {"transition": "(+3/+1)", "above_valence_band_eV": {"HSE06": 2.87, "PBE0": 3.25, "r2SCAN": 2.06, "r2SCAN_in_the_large_cell": 2.05}, "below_conduction_band_in_HSE06_eV": 2.82}, {"transition": "(+1/-2)", "above_valence_band_eV": {"HSE06": 2.97, "PBE0": 3.36, "r2SCAN": 2.19, "r2SCAN_in_the_large_cell": 2.2}, "below_conduction_band_in_HSE06_eV": 2.72}], "levels_of_metastable_charges_between": [{"transition": "(+6/+5)", "above_valence_band_eV": {"HSE06": 2.76, "r2SCAN": 1.94}, "below_conduction_band_in_HSE06_eV": 2.93}, {"transition": "(+5/+4)", "above_valence_band_eV": {"HSE06": 1.36, "r2SCAN": 0.58}, "below_conduction_band_in_HSE06_eV": 4.32}, {"transition": "(+3/+2)", "above_valence_band_eV": {"HSE06": 2.95, "PBE0": 3.33, "r2SCAN": 2.12, "r2SCAN_in_the_large_cell": 2.11}, "below_conduction_band_in_HSE06_eV": 2.74}, {"transition": "(+2/+1)", "above_valence_band_eV": {"HSE06": 2.79, "PBE0": 3.17, "r2SCAN": 1.99, "r2SCAN_in_the_large_cell": 1.99}, "below_conduction_band_in_HSE06_eV": 2.9}, {"transition": "(+1/0)", "above_valence_band_eV": {"HSE06": 3.08, "PBE0": 3.48, "r2SCAN": 2.31, "r2SCAN_in_the_large_cell": 2.32}, "below_conduction_band_in_HSE06_eV": 2.61}, {"transition": "(0/-1)", "above_valence_band_eV": {"HSE06": 2.87, "PBE0": 3.24, "r2SCAN": 1.99, "r2SCAN_in_the_large_cell": 2.0}, "below_conduction_band_in_HSE06_eV": 2.82}, {"transition": "(-1/-2)", "above_valence_band_eV": {"HSE06": 2.96, "PBE0": 3.36, "r2SCAN": 2.26, "r2SCAN_in_the_large_cell": 2.28}, "below_conduction_band_in_HSE06_eV": 2.73}]}, "S_O": {"stable_charges_in_HSE06": [8, 6, 4, 2, 0, -1], "charge_transition_levels": [{"transition": "(+8/+6)", "above_valence_band_eV": {"HSE06": 0.42, "PBE0": 0.8, "r2SCAN": -0.34, "r2SCAN_in_the_large_cell": -0.28}, "below_conduction_band_in_HSE06_eV": 5.27}, {"transition": "(+6/+4)", "above_valence_band_eV": {"HSE06": 1.02, "PBE0": 1.39, "r2SCAN": 0.22, "r2SCAN_in_the_large_cell": 0.23}, "below_conduction_band_in_HSE06_eV": 4.67}, {"transition": "(+4/+2)", "above_valence_band_eV": {"HSE06": 1.46, "PBE0": 1.84, "r2SCAN": 0.67, "r2SCAN_in_the_large_cell": 0.69}, "below_conduction_band_in_HSE06_eV": 4.22}, {"transition": "(+2/0)", "above_valence_band_eV": {"HSE06": 2.02, "PBE0": 2.41, "r2SCAN": 1.23, "r2SCAN_in_the_large_cell": 1.24}, "below_conduction_band_in_HSE06_eV": 3.66}, {"transition": "(0/-1)", "above_valence_band_eV": {"HSE06": 5.57, "PBE0": 5.98, "r2SCAN": 4.71}, "below_conduction_band_in_HSE06_eV": 0.12}], "levels_of_metastable_charges_between": [{"transition": "(+8/+7)", "above_valence_band_eV": {"HSE06": 1.33, "r2SCAN": 0.43}, "below_conduction_band_in_HSE06_eV": 4.35}, {"transition": "(+6/+5)", "above_valence_band_eV": {"HSE06": 1.72, "r2SCAN": 0.73}, "below_conduction_band_in_HSE06_eV": 3.97}, {"transition": "(+5/+4)", "above_valence_band_eV": {"HSE06": 0.32, "r2SCAN": -0.29}, "below_conduction_band_in_HSE06_eV": 5.37}, {"transition": "(+4/+3)", "above_valence_band_eV": {"HSE06": 2.04, "PBE0": 2.42, "r2SCAN": 1.09, "r2SCAN_in_the_large_cell": 1.15}, "below_conduction_band_in_HSE06_eV": 3.64}, {"transition": "(+3/+2)", "above_valence_band_eV": {"HSE06": 0.88, "PBE0": 1.25, "r2SCAN": 0.25, "r2SCAN_in_the_large_cell": 0.24}, "below_conduction_band_in_HSE06_eV": 4.8}, {"transition": "(+2/+1)", "above_valence_band_eV": {"HSE06": 2.51, "PBE0": 2.9, "r2SCAN": 1.58, "r2SCAN_in_the_large_cell": 1.61}, "below_conduction_band_in_HSE06_eV": 3.18}, {"transition": "(+1/0)", "above_valence_band_eV": {"HSE06": 1.54, "PBE0": 1.92, "r2SCAN": 0.88, "r2SCAN_in_the_large_cell": 0.87}, "below_conduction_band_in_HSE06_eV": 4.15}]}}, "states": [{"method": "HSE06", "charge": 8, "stable_for_fermi_levels_eV": [0.0, 0.66], "net_spin_μB": 0, "structure": "One S lies between the sites, with 2 O at 1.74 to 2.23 Å and 5 Hf at 2.51 to 3.21 Å. One O lies between the sites, with 1 C at 1.26 Å, 3 Hf at 2.16 to 2.82 Å and 6 O at 2.19 to 2.77 Å. One C lies between the sites, with 3 O at 1.26 to 1.28 Å and 1 Hf at 2.51 Å. A 3-fold site of O is empty, 2.06 Å from the S, 5.78 Å from the O and 5.87 Å from the C. A 3-fold site of O is empty, 4.59 Å from the S, 1.02 Å from the O and 2.04 Å from the C. A 3-fold site of O is empty, 1.91 Å from the S, 1.95 Å from the O and 2.34 Å from the C.", "energy_eV": {"HSE06": -28.287}, "of_which_Kumagai_Oba_correction_eV": 6.256, "nearest_atoms": ["S -0.11 1.60 1.20", "O 0.13 -1.59 -0.79", "C 0.31 -0.95 -1.86", "O 0.24 -1.56 -2.97", "O 0.66 0.28 -1.88", "O -0.08 0.82 2.76", "Hf 1.23 4.54 2.19", "Hf -1.70 -0.99 0.18", "Hf 1.75 -3.69 -0.43", "O -0.09 2.59 -0.80", "Hf -1.00 -3.39 -2.65", "Hf 1.25 -0.80 2.24", "Hf -1.42 4.21 -0.12", "Hf 1.79 1.74 -0.45", "O 2.55 0.44 1.09", "Hf -2.06 1.88 2.75", "O 0.35 5.03 0.39", "O -2.75 3.03 1.06", "O -2.34 -2.16 -1.54", "O 0.79 -4.14 -2.24", "O -0.55 -1.67 1.72", "O -0.93 2.79 4.19", "Hf 2.40 -0.60 -3.20", "O 2.69 -2.06 -1.68", "O 0.35 -4.99 0.28", "O -0.07 5.89 2.92"], "next_state_found": {"method": "HSE06", "higher_by_eV": {"HSE06": 0.15}, "net_spin_μB": 0, "structure": "One S lies between the sites, with 1 O at 1.67 Å and 3 Hf at 2.48 to 2.72 Å. One C lies between the sites, with 3 O at 1.27 Å and 3 Hf at 2.52 to 2.84 Å. A 3-fold site of O is empty, 1.37 Å from the S and 5.09 Å from the C. A 3-fold site of O is empty, 1.99 Å from the S and 2.34 Å from the C. The two empty sites are 2.79 Å apart. Those two atoms are 4.24 Å apart."}}, {"method": "HSE06", "charge": 7, "stable_for_fermi_levels_eV": null, "net_spin_μB": 1, "structure": "One S lies between the sites, with 5 O at 2.33 to 2.82 Å and 4 Hf at 2.51 to 2.98 Å. One C lies between the sites, with 3 O at 1.27 to 1.28 Å and 2 Hf at 2.52 to 2.84 Å. A 3-fold site of O is empty, 1.38 Å from the S and 5.10 Å from the C. A 3-fold site of O is empty, 1.72 Å from the S and 2.35 Å from the C. The two empty sites are 2.79 Å apart. Those two atoms are 3.99 Å apart. Of the host's other atoms, these have drawn apart: Hf–O from 2.14 to 2.82 Å. Its largest moments, in μB, are 0.49 on S and 0.32 on O.", "energy_eV": {"HSE06": -27.038}, "of_which_Kumagai_Oba_correction_eV": 4.694}, {"method": "HSE06", "charge": 6, "stable_for_fermi_levels_eV": [0.66, 2.26], "net_spin_μB": 0, "structure": "One S lies between the sites, with 4 Hf at 2.42 to 2.70 Å and 6 O at 2.69 to 3.12 Å. One C lies between the sites, with 3 O at 1.27 to 1.28 Å and 2 Hf at 2.50 to 2.85 Å. A 3-fold site of O is empty, 1.53 Å from the S and 5.13 Å from the C. A 3-fold site of O is empty, 1.48 Å from the S and 2.38 Å from the C. The two empty sites are 2.79 Å apart. Those two atoms are 3.79 Å apart. Of the host's other atoms, these have drawn apart: Hf–O from 2.14 to 2.80 Å.", "energy_eV": {"HSE06": -26.971}, "of_which_Kumagai_Oba_correction_eV": 3.524, "nearest_atoms": ["S -0.19 0.73 0.69", "C 0.14 -1.23 -2.53", "O -0.02 -1.90 -1.47", "O 0.08 -1.83 -3.65", "O 0.49 0.00 -2.53", "Hf -1.76 -1.15 -0.41", "Hf 1.54 1.49 -1.05", "Hf 0.59 1.41 4.20", "Hf -2.14 1.83 1.93", "Hf 1.17 -1.10 1.51", "O 1.93 0.18 3.07", "O -1.15 2.34 3.71", "O 2.53 0.20 0.43", "Hf 2.23 -0.81 -3.85", "O -0.65 -2.05 1.09", "O 2.54 -2.28 -2.34", "O -2.83 0.26 0.62", "O -0.59 -0.14 4.77", "O -2.16 0.22 -1.98", "O -0.88 3.37 1.27", "O -0.22 2.42 -1.53", "Hf -1.21 -3.65 -3.30", "O -2.49 -2.34 -2.18", "O 1.58 2.85 2.91", "O 2.09 -2.43 0.27"]}, {"method": "HSE06", "charge": 5, "stable_for_fermi_levels_eV": null, "net_spin_μB": 1, "structure": "One S lies between the sites, with 4 Hf at 2.42 to 2.70 Å and 6 O at 2.68 to 3.11 Å. One C lies between the sites, with 3 O at 1.32 to 1.35 Å and 1 Hf at 2.25 Å. One O lies between the sites, with 1 C at 1.32 Å, 3 Hf at 2.14 to 2.83 Å and 6 O at 2.25 to 2.77 Å. A 3-fold site of O is empty, 1.53 Å from the S, 5.14 Å from the C and 4.47 Å from the O. A 3-fold site of O is empty, 4.08 Å from the S, 2.12 Å from the C and 1.02 Å from the O. A 3-fold site of O is empty, 1.48 Å from the S, 2.37 Å from the C and 1.98 Å from the O. Its largest moments, in μB, are 0.47 on C, 0.12 on O and 0.11 on Hf.", "energy_eV": {"HSE06": -24.071}, "of_which_Kumagai_Oba_correction_eV": 2.518}, {"method": "HSE06", "charge": 4, "stable_for_fermi_levels_eV": [2.26, 2.49], "net_spin_μB": 0, "structure": "One S lies between the sites, with 5 Hf at 2.39 to 2.88 Å and 6 O at 2.69 to 3.05 Å. One C lies between the sites, with 2 O at 1.29 to 1.32 Å and 2 Hf at 2.38 to 2.65 Å. A 3-fold site of O is empty, 1.69 Å from the S and 4.88 Å from the C. A 3-fold site of O is empty, 1.37 Å from the S and 2.13 Å from the C. The two empty sites are 2.83 Å apart. Those two atoms are 3.50 Å apart.", "energy_eV": {"HSE06": -22.443}, "of_which_Kumagai_Oba_correction_eV": 1.706, "nearest_atoms": ["S 0.32 0.60 -0.67", "C -0.03 -2.24 1.34", "O -0.27 -1.41 2.30", "O -0.61 -3.40 1.60", "Hf 1.31 -2.05 -0.62", "Hf 0.97 0.43 2.00", "Hf 1.49 3.23 -0.54", "Hf -1.19 2.78 -2.83", "Hf -1.98 0.52 -0.02", "O -2.58 1.69 -1.67", "O 0.53 3.74 -2.32", "O 2.34 -0.88 1.05", "O 2.03 -3.49 0.83", "O -0.42 -3.13 -0.94", "O -0.93 1.17 1.77", "Hf -2.34 -2.42 2.63", "O 0.10 4.55 0.18", "O 2.52 1.70 -1.76", "O 2.10 1.83 0.94", "O 0.01 1.30 -3.48", "O 0.62 -1.48 -2.56", "Hf 1.70 0.18 -3.11", "O 1.49 -3.52 3.44", "O -2.21 4.30 -1.56", "O -2.32 -0.90 -1.49"], "next_state_found": {"method": "HSE06", "higher_by_eV": {"HSE06": 0.55}, "net_spin_μB": 0, "structure": "One C lies between the sites, with 2 O at 1.42 to 1.47 Å, 1 S at 1.78 Å and 3 Hf at 2.23 to 2.72 Å. One S lies between the sites, with 1 C at 1.78 Å, 3 Hf at 2.42 to 2.79 Å and 8 O at 2.54 to 2.97 Å. A 3-fold site of O is empty, 1.45 Å from the C and 2.02 Å from the S. A 3-fold site of O is empty, 2.14 Å from the C and 1.16 Å from the S. The two empty sites are 2.83 Å apart. Those two atoms are 1.78 Å apart."}}, {"method": "HSE06", "charge": 3, "stable_for_fermi_levels_eV": null, "net_spin_μB": 1, "structure": "One S lies between the sites, with 1 C at 1.79 Å, 4 Hf at 2.42 to 2.94 Å and 7 O at 2.55 to 3.01 Å. One C lies between the sites, with 1 O at 1.38 Å, 1 S at 1.79 Å and 2 Hf at 2.30 to 2.34 Å. A 3-fold site of O is empty, 2.00 Å from the S and 1.04 Å from the C. A 3-fold site of O is empty, 1.05 Å from the S and 2.29 Å from the C. The two empty sites are 2.83 Å apart. Those two atoms are 1.79 Å apart. Of the host's other atoms, these have drawn together: Hf–O from 3.57 to 2.89 Å. Its largest moments, in μB, are 0.51 on C, 0.12 on O and 0.10 on S.", "energy_eV": {"HSE06": -19.587}, "of_which_Kumagai_Oba_correction_eV": 1.046}, {"method": "HSE06", "charge": 2, "stable_for_fermi_levels_eV": [2.49, 2.64], "net_spin_μB": 0, "structure": "One S lies between the sites, with 1 C at 1.83 Å, 4 Hf at 2.41 to 2.92 Å and 7 O at 2.56 to 3.04 Å. One C lies 0.85 Å from a 3-fold site of O, with 1 O at 1.49 Å, 1 S at 1.83 Å and 2 Hf at 2.16 to 2.30 Å. A 3-fold site of O is empty, 1.01 Å from the S and 2.37 Å from the C. Those two atoms are 1.83 Å apart.", "energy_eV": {"HSE06": -17.468}, "of_which_Kumagai_Oba_correction_eV": 0.51, "nearest_atoms": ["S -0.25 0.32 0.43", "C 0.38 -1.31 -0.12", "O 0.68 -1.01 -1.55", "Hf 2.10 -0.02 0.04", "Hf -0.96 0.31 -2.24", "Hf -1.42 2.67 0.50", "Hf -1.39 -2.72 0.31", "O -2.33 1.51 -1.21", "O -2.08 -1.24 -1.07", "O 0.35 1.72 -2.83", "O -0.68 2.06 2.44", "O 0.44 3.47 0.62", "O -2.43 -1.16 1.59", "Hf -1.70 0.34 2.97", "O -0.13 -4.19 -0.33", "O 2.78 -1.14 1.63"], "next_state_found": {"method": "HSE06", "higher_by_eV": {"HSE06": 0.37}, "net_spin_μB": 0, "structure": "One C lies 0.86 Å from a 3-fold site of O, with 1 O at 1.52 Å, 1 S at 1.82 Å and 2 Hf at 2.12 to 2.32 Å. One S lies between the sites, with 1 C at 1.82 Å, 4 Hf at 2.49 to 2.68 Å and 7 O at 2.51 to 3.15 Å. A 3-fold site of O is empty, 2.41 Å from the C and 1.14 Å from the S. Those two atoms are 1.82 Å apart."}}, {"method": "HSE06", "charge": 1, "stable_for_fermi_levels_eV": [2.64, 3.03], "net_spin_μB": 1, "structure": "One C lies 0.34 Å from a 3-fold site of O, with 1 S at 1.72 Å, 3 Hf at 2.20 to 2.37 Å and 5 O at 2.71 to 2.84 Å. One S lies 0.97 Å from a 3-fold site of O, with 1 C at 1.72 Å, 4 Hf at 2.42 to 3.05 Å and 7 O at 2.69 to 3.10 Å. Those two atoms are 1.72 Å apart. Its largest moments, in μB, are 0.62 on C and 0.11 on S.", "energy_eV": {"HSE06": -14.833}, "of_which_Kumagai_Oba_correction_eV": 0.162, "nearest_atoms": ["C 0.32 -0.79 0.13", "S -0.32 0.79 -0.13", "Hf 2.05 0.42 -0.48", "Hf -1.38 -2.24 -0.04", "Hf 1.19 -1.73 2.13", "Hf -1.40 3.16 0.07", "Hf -0.82 0.76 -2.71", "O -2.00 -0.79 -1.52", "O 1.01 -0.15 -2.41", "O 2.86 -0.64 1.16", "O -2.27 2.00 -1.64", "O 0.02 -0.21 2.83", "O -0.52 -2.82 1.82", "O -0.65 2.54 2.01", "O -2.42 -0.64 1.17"], "next_state_found": {"method": "HSE06", "higher_by_eV": {"HSE06": 1.39}, "net_spin_μB": 1, "structure": "One S lies 0.81 Å from a 3-fold site of O, with 4 Hf at 2.42 to 2.96 Å, 1 C at 2.58 Å and 7 O at 2.68 to 3.03 Å. One C lies between the sites, with 1 O at 1.47 Å and 3 Hf at 2.21 to 2.68 Å. A 3-fold site of O is empty, 2.28 Å from the S and 1.16 Å from the C. Those two atoms are 2.58 Å apart. Its largest moments, in μB, are 0.63 on C."}}, {"method": "HSE06", "charge": 0, "stable_for_fermi_levels_eV": [3.03, 3.83], "net_spin_μB": 0, "structure": "One C lies 0.43 Å from a 4-fold site of O, with 1 S at 1.81 Å, 4 Hf at 2.18 to 2.63 Å and 4 O at 2.68 to 2.82 Å. One S lies between the sites, with 1 C at 1.81 Å, 5 Hf at 2.51 to 3.02 Å and 6 O at 2.58 to 2.91 Å. A 3-fold site of O is empty, 2.53 Å from the C and 1.05 Å from the S. Those two atoms are 1.81 Å apart.", "energy_eV": {"HSE06": -11.8}, "of_which_Kumagai_Oba_correction_eV": 0, "nearest_atoms": ["C -0.82 1.05 -0.49", "S 0.13 -0.14 0.47", "Hf -0.04 -0.23 -2.07", "Hf -0.43 2.81 0.76", "Hf -0.64 -2.55 0.76", "Hf -2.70 0.15 0.36", "Hf 2.60 0.30 0.29", "O -1.61 -1.52 -0.93", "O 1.52 1.99 0.92", "O 1.80 0.71 -1.67", "Hf -2.26 2.30 -2.30", "O 1.23 -3.37 0.90", "O -1.65 1.22 2.05", "O 1.11 -1.86 -2.53", "O -3.41 0.81 -1.56", "O 0.16 -1.90 2.68", "O -1.61 3.74 -0.89", "O -0.71 1.22 -3.35", "O 3.03 -1.25 1.68", "O -2.17 -1.37 1.76", "O 3.49 -1.35 -0.89"], "next_state_found": {"method": "HSE06", "higher_by_eV": {"HSE06": 0.03}, "net_spin_μB": 0, "structure": "One S lies 0.75 Å from a 3-fold site of O, with 1 C at 1.83 Å, 5 Hf at 2.37 to 3.18 Å and 6 O at 2.63 to 2.94 Å. One C lies 0.48 Å from a 4-fold site of O, with 1 S at 1.83 Å, 4 Hf at 2.16 to 2.33 Å and 2 O at 2.72 to 2.76 Å. Those two atoms are 1.83 Å apart."}}, {"method": "HSE06", "charge": -1, "stable_for_fermi_levels_eV": null, "net_spin_μB": 1, "structure": "One S lies 0.68 Å from a 3-fold site of O, with 4 Hf at 2.38 to 3.01 Å, 1 C at 2.40 Å and 6 O at 2.70 to 2.98 Å. One C lies on a 4-fold site of O, with 4 Hf at 2.17 to 2.25 Å, 1 S at 2.40 Å and 3 O at 2.70 to 2.77 Å. Those two atoms are 2.40 Å apart. Its largest moments, in μB, are 0.50 on C and 0.21 on S.", "energy_eV": {"HSE06": -7.547}, "of_which_Kumagai_Oba_correction_eV": 0.02}, {"method": "HSE06", "charge": -2, "stable_for_fermi_levels_eV": [3.83, 5.69], "net_spin_μB": 0, "structure": "One C lies on a 4-fold site of O, with 4 Hf at 2.09 to 2.17 Å and 2 O at 2.61 to 2.69 Å. One S lies 0.74 Å from a 3-fold site of O, with 4 Hf at 2.37 to 3.02 Å and 8 O at 2.68 to 3.04 Å. Those two atoms are 3.51 Å apart.", "energy_eV": {"HSE06": -4.138}, "of_which_Kumagai_Oba_correction_eV": 0.194, "nearest_atoms": ["C -1.54 0.43 0.72", "S 1.54 -0.43 -0.72", "Hf -0.73 -1.13 -0.41", "Hf -0.91 1.86 2.12", "Hf -3.09 -0.62 1.73", "Hf -2.63 1.46 -0.84", "Hf 2.59 1.69 -0.96", "Hf 2.00 -0.73 1.76", "O -3.96 0.01 -0.16", "O 0.55 -2.89 -1.07", "O -2.04 3.06 0.52", "O 3.59 0.49 0.78", "O -1.12 0.35 -1.97", "O -1.99 0.38 3.44", "O 1.88 1.09 -3.00", "O 3.15 -2.31 0.59", "O -2.13 -2.36 0.59", "O 0.29 -1.80 1.45", "O 4.11 0.42 -1.88", "O 3.54 -2.15 -2.06", "O 0.88 0.82 2.43"], "next_state_found": {"method": "HSE06", "higher_by_eV": {"HSE06": 0.08}, "net_spin_μB": 0, "structure": "One C lies on a 4-fold site of O, with 4 Hf at 2.09 to 2.15 Å and 2 O at 2.63 to 2.70 Å. One S lies 0.66 Å from a 3-fold site of O, with 4 Hf at 2.37 to 3.09 Å, 7 O at 2.67 to 3.00 Å and 1 C at 3.01 Å. Those two atoms are 3.01 Å apart."}}, {"method": "HSE06", "charge": -3, "stable_for_fermi_levels_eV": null, "net_spin_μB": 1, "structure": "One S lies 0.74 Å from a 3-fold site of O, with 4 Hf at 2.36 to 3.02 Å, 7 O at 2.65 to 3.04 Å and 1 C at 2.76 Å. One C lies on a 4-fold site of O, with 4 Hf at 2.09 to 2.18 Å and 1 O at 2.68 Å. Those two atoms are 2.76 Å apart. Its largest moments, in μB, are 0.32 on Hf.", "energy_eV": {"HSE06": 1.843}, "of_which_Kumagai_Oba_correction_eV": 0.534}, {"method": "HSE06", "charge": -4, "stable_for_fermi_levels_eV": null, "net_spin_μB": 0, "structure": "One S lies 0.73 Å from a 3-fold site of O, with 4 Hf at 2.37 to 3.04 Å, 7 O at 2.63 to 3.07 Å and 1 C at 2.78 Å. One C lies on a 4-fold site of O, with 4 Hf at 2.09 to 2.18 Å and 1 O at 2.68 Å. Those two atoms are 2.78 Å apart.", "energy_eV": {"HSE06": 7.866}, "of_which_Kumagai_Oba_correction_eV": 1.02}], "search": {"charges_tried": [-6, -5, -4, -3, -2, -1, 0, 1, 2, 3, 4, 5, 6, 7, 8], "r2SCAN_relaxations_in_the_small_cell": 1085, "r2SCAN_relaxations_in_the_main_cell": 108, "HSE06_relaxations": 46}, "host_crystal": {"lattice": "relaxed in r²SCAN", "primitive_cell_Å": ["5.1140 0.0000 -0.0063", "0.0000 5.1815 0.0000", "-0.8642 0.0000 5.2243"], "atoms_Å": ["Hf 0.8923 0.2168 1.5230", "Hf 3.3574 4.9648 3.6950", "Hf 3.7896 2.8075 1.0828", "Hf 0.4602 2.3740 4.1351", "O -0.1845 3.8465 2.7241", "O 4.4343 1.3350 2.4938", "O 4.0022 1.2557 5.1060", "O 0.2476 3.9258 0.1120", "O 1.6318 0.8613 3.4243", "O 2.6180 4.3202 1.7937", "O 2.1859 3.4521 4.4058", "O 2.0639 1.7294 0.8121"], "static_permittivity_in_r2SCAN_xx_yy_zz": [19.8, 18.3, 15.0], "supercells": {"small": {"atoms": 96, "nearest_image_Å": 10.6}, "main": {"atoms": 144, "nearest_image_Å": 12.4, "matrix": [[-1, 2, -1], [1, 2, 1], [2, -1, -1]], "k_point": [0.23, -0.23, -0.208]}, "large": {"atoms": 288, "nearest_image_Å": 15.9}}}, "notes_on_the_results": {"notes_with_values_in_HSE06_unless_they_name_another_method": ["C_O–S_O(+8) has more of the host's atoms off their sites than at -2, so its further carriers may be held by the rearranged host as much as by the defect.", "C_O–S_O(+8) moves, in r²SCAN, by -0.41 eV in the large cell, so its energy isn't converged with the size.", "C_O–S_O(+8) has a charge correction of 6.3 eV, so its energy is less sure.", "C_O–S_O(+8) fits a point charge poorly, so its correction may be off by 0.3 eV, by a rough estimate.", "C_O–S_O(+6) has a charge correction of 3.5 eV, so its energy is less sure.", "C_O–S_O(+6) fits a point charge poorly, so its correction may be off by 0.4 eV, by a rough estimate.", "C_O–S_O(+4) fits a point charge poorly, so its correction may be off by 0.2 eV, by a rough estimate.", "C_O(+6) has more of the host's atoms off their sites than at -2, so its further carriers may be held by the rearranged host as much as by the defect.", "C_O(+6) has a charge correction of 3.3 eV, so its energy is less sure.", "C_O(+6) fits a point charge poorly, so its correction may be off by 0.2 eV, by a rough estimate.", "C_O(+2) has another spin within 0.1 eV, so its spin is undecided.", "S_O(+8) moves, in r²SCAN, by -0.21 eV in the large cell, so its energy isn't converged with the size.", "S_O(+8) has a charge correction of 6.5 eV, so its energy is less sure.", "S_O(+8) fits a point charge poorly, so its correction may be off by 0.3 eV, by a rough estimate.", "S_O(+6) has more of the host's atoms off their sites than at 0, so its further carriers may be held by the rearranged host as much as by the defect.", "S_O(+6) has a charge correction of 3.7 eV, so its energy is less sure.", "S_O(+6) fits a point charge poorly, so its correction may be off by 0.2 eV, by a rough estimate.", "S_O(+6) has a state in which atoms of the host have joined or left their sites, which isn't counted, whether the host or a guest holds the further holes. It would lie under the less positive charges for a Fermi level below 1.60 eV. The state that is given lies 1.44 eV above it.", "The search of C_O–S_O went no further than +8, its own limit, though its parts alone reach +14 in all, so near the valence band a level may be missing and the binding too weak.", "In HSE06 the host traps a hole by itself, 0.10 eV from the band's edge, so a further one that a defect holds no more than 0.05 eV deeper isn't counted."]}, "run_times": ["search of many r²SCAN relaxations, four at a time, in the small cell, 18 runs (96 atoms): 2,297 to 7,629 s each on 16 vCPUs (AMD EPYC).", "r²SCAN relaxation, in the main cell, 117 runs: 79 to 638 s each on 8 vCPUs (AMD EPYC, Intel Xeon).", "HSE06 band edges, in the primitive cell (12 atoms): 17 s on 32 vCPUs (AMD EPYC).", "r²SCAN band edges, in the primitive cell, 2 runs (12 atoms): 8 to 42 s each on 32 vCPUs (AMD EPYC).", "HSE06 relaxation, in the main cell, 47 runs: 7 to 38 s each on one H100.", "r²SCAN relaxation, in the large cell: 94 s on 32 vCPUs (AMD EPYC).", "r²SCAN relaxation, in the large cell, 7 runs: 7 to 13 s each on one H100.", "PBE0 relaxation, in the main cell, 8 runs: 7 to 11 s each on one H100.", "PBE0 band edges, in the primitive cell (12 atoms): 15 s on 32 vCPUs (AMD EPYC)."]}